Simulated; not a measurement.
{"formula": "BeSeO3·H2O", "space_group": "P2_12_12_1", "property": "point defect", "of": {"defect": "Mn on Be's site"}, "method": {"name": "r²SCAN supercell at one k-point, searched from several starting structures in PBEsol, corrected for its size, and set against HSE06's band edges", "program": "VASP 6.6.1, with our DFT code for the band edges and the permittivity, and pydefect 0.10.1 for the correction", "known_error": "Twenty-nine levels of Ti to Cu, nearly all in tetrahedral semiconductors, were 0.2 eV from measured ones on average, but both in gaps of over 3.5 eV were 0.8 too high; formation energies were 0.5 eV off for Schottky and Frenkel pairs, nearly all in halides, and a like calculation of neutral oxygen vacancies was 0.8 eV off."}, "notes": ["Charges from +5 to −3 were calculated, in a supercell of 128 atoms whose images lie 11.2 Å apart. There, at one mean-value k-point, away from Γ, VASP relaxed 57 defect structures with PBEsol, and then, with r²SCAN, the best at each charge that the defect held. A relaxation stops, often at its first step in the second functional, once it is predicted to gain under 4 meV more in the first or 8 meV in the second, and that gain is counted. One that runs out of steps may have up to 50 meV left. The size correction (after Kumagai and Oba) uses a static permittivity of 4.4 to 6.1 by axis.", "Only the nearest neighbours are listed, so longer bonds may be left out.", "The remaining notes are on the crystal's structure and ground state.", "The gap in r²SCAN is typically 20 to 30% too narrow, by our tests."], "caution": "Some of these results are doubtful; see the notes after them.", "values": {"stable_charges": null, "transition_levels": null, "formation_energy_with_fermi_level_at_valence_band_top_eV": null, "formation_energy_with_fermi_level_in_mid_gap_eV": null}, "structure": {"cell": {"a": 5.593, "b": 7.524, "c": 7.819}, "sites": [["Be", "4a", 0.114, 0.2383, 0.2323], ["H", "4a", 0.1325, 0.5918, 0.5588], ["H", "4a", 0.2269, 0.5381, 0.1845], ["Se", "4a", 0.2077, 0.0842, 0.5764], ["O", "4a", 0.091, 0.0874, 0.0836], ["O", "4a", 0.1614, 0.767, 0.2117], ["O", "4a", 0.21, 0.8302, 0.8841], ["O", "4a", 0.2336, 0.4152, 0.142]], "relaxed_in": "r²SCAN", "starting_structure": "a calculated one from the Materials Project"}, "ground_state": {"method": "r²SCAN", "program": "our DFT code", "energy_above_hull_meV_per_atom": 0, "magnetic_order": "none"}, "notes_on_the_results": {"notes": ["The band edges are HSE06's, by our DFT code, 6.6 eV apart. Aligned by the mean electrostatic potential, HSE06's valence-band top lies 0.70 eV below r²SCAN's, and its conduction-band bottom 0.45 eV above r²SCAN's, whose gap is 5.43 eV with the supercell's settings. Unless it is said below, a deep level stays put while those edges move, so its depth changes by that edge's shift.", "The defect's levels aren't settled, since at a charge of +5 and +4 a run didn't finish or didn't settle.", "The study goes on without counting those runs of the defect, so none of the numbers below is settled. As the Fermi level rises through the gap, the defect's charge goes from +3 to +2, then +1, then 0, then −2, then −3. (+3/+2) lies 0.12 eV above the valence-band top and 6.46 eV below the conduction-band bottom. (+2/+1) lies 0.55 eV above the valence-band top and 6.02 eV below the conduction-band bottom. (+1/0) lies 2.21 eV above the valence-band top and 4.37 eV below the conduction-band bottom. (0/−2) lies 4.77 eV above the valence-band top and 1.81 eV below the conduction-band bottom. It takes more than one electron at once, but there the charge −1 lies 0.01 eV higher, so near that a negative U isn't shown. (−2/−3) lies 5.68 eV above the valence-band top and 0.90 eV below the conduction-band bottom.", "At a charge of +3, with two unpaired electrons and 90% of the atoms' spin on one Mn, it has 4 O at 1.61 to 1.75 Å, where Be had 4 O at 1.62 to 1.65 Å, and 2 H atoms have moved 0.8 Å away from the defect's site. At a charge of +2, with three unpaired electrons and 94% of the atoms' spin on one Mn, it has 5 O at 1.78 to 2.05 Å, where Be had 4 O at 1.62 to 1.65 Å, and lies 0.5 Å off the site, and one O atom has moved 0.8 Å towards the defect's site. At a charge of +1, with four unpaired electrons and 94% of the atoms' spin on one Mn, it has 5 O at 1.89 to 2.04 Å, where Be had 4 O at 1.62 to 1.65 Å, and lies 0.6 Å off the site. At a charge of 0, with five unpaired electrons and 95% of the atoms' spin on one Mn, it has 4 O at 1.96 to 2.01 Å, where Be had 4 O at 1.62 to 1.65 Å, and lies 0.4 Å off the site. At a charge of −2, with five unpaired electrons and 95% of the atoms' spin on one Mn, it has 4 O at 1.94 to 2.11 Å, where Be had 4 O at 1.62 to 1.65 Å, and lies 0.5 Å off the site, and one O atom has moved 1.6 Å off its site.", "Formation energy, not settled: 1.16 eV with the Fermi level in mid-gap (−1.72 eV at the valence-band top and −3.36 eV at the conduction-band bottom), under the conditions of growth that favour the defect most, with chemical potentials, counted from the elements at 0 K, of −3.64 eV for Mn and −4.89 eV for Be, in equilibrium with elemental Se, solid H₂O from the Materials Project, solid MnO₂ from the Materials Project and solid Mn(SeO₃)₂ from the Materials Project. Where the energy is below zero, the defect would form until it had moved the Fermi level.", "At a charge of +1 the defect can capture an electron from the conduction-band bottom, which frees 4.37 eV. Its luminescence isn't settled, since its levels aren't, so these numbers are only for information. The atoms then move, by 5.8 amu^½ Å in mass-weighted distance, and give 1.47 eV to phonons, so the emission peaks at 2.91 eV. Of that relaxation, 0.30 eV is the correction for the cell's size, mostly for the ions' polarisation beyond it. The motion and its forces are only those within the cell. By the forces that set off that motion, the phonons' mean energy is 87 meV, and so the Huang–Rhys factor is 17. That makes the band 0.84 eV wide at half its height in the cold, and 0.87 eV at 300 K. The two states' parabolas cross 1.4 eV up, which is the classical barrier to capture without light. Any error in HSE06's gap passes into these energies.", "At a charge of +5, +4, −1, −2 and −3 at least one starting structure didn't settle, or rearranged the whole cell, and is left out. Where Mn has a partly filled d or f shell, its levels are less sure, since r²SCAN misplaces such a shell. At a charge of +4 a state with three unpaired electrons lay lowest in PBEsol, but had some of its charge in a band. So the one that was kept, with one unpaired electron, may be an excited state, and that charge more stable than it seems. That near the valence-band top, and at so high a charge, (+3/+2) may not lie in the gap at all, given the error of the correction for the cell's size."]}, "run_times": {"this_property": ["Our DFT code, r²SCAN single point (32 atoms, 36 k-points): 30 s on 4 vCPUs (Intel Xeon).", "Our DFT code, HSE06 single point with band energies (32 atoms, 16 k-points, bands at 1 k-point): 62 s on 16 vCPUs (AMD EPYC).", "Our DFT code, r²SCAN single point with band energies (32 atoms, 54 k-points, bands at 4 k-points): 25 s on 4 vCPUs (AMD EPYC).", "Our DFT code, r²SCAN DFPT Γ-point phonons, permittivity and Born charges with their ground state (32 atoms, 36 k-points, further k-points of its own for the field's response): 80 s on 16 vCPUs (AMD EPYC).", "pydefect, finite-size charge corrections, 57 runs: 1 to 3 s each on 4 vCPUs, summing to 2.3 min.", "Its runs, timed or not, include those on the perfect crystal, and any on an element, but not those behind its hull of competing phases."]}}